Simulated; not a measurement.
{"step": "Ta(CH3)2(NH2)Cl2* → Ta(CH3)(NH2)Cl2* + CH3*", "face": "ε-TaN(10-11)", "about": "Part of a network of reactions for the thermal atomic layer deposition of TaN on itself. The slab was cut from the crystal at rev-vdW-DF2's lattice (a = 5.210, c = 2.913 Å), and is 9.2 Å thick, with its lowest 58% of atoms held and N outermost. In rev-vdW-DF2 it had the lowest surface energy of 12 endings with the film's own formula, of 4 low-index faces that aren't polar, each in its smallest cell. In rev-vdW-DF2's tests of this slab with Cl, CO and an adatom, a finer k-mesh than the energies' moved an energy of adsorption by up to 0.02 eV (0.7%), a wider cell (where the site was the same) by 0.006 eV (0.3%), and more held layers by 0.03 eV (1.1%), where the percentages are of those energies' mean size. Vibrations are taken on a rigid slab, so by the reduced mass the stretch of a bond to one of its N, other than H's, can be a quarter or more too low. The film is taken to be this form of the crystal, though it may grow in another, or be amorphous.", "method": "Plane-wave PAW DFT in our DFT code. rev-vdW-DF2 made the structures and vibrations, from starts that learned potentials proposed, and r²SCAN+rVV10, optB88-vdW and RPBE are single points on those structures. optB88-vdW is close kin to rev-vdW-DF2, so their agreement shows little, and RPBE has no dispersion, so it binds large fragments too weakly. A star marks what is adsorbed. Each fragment is alone in its cell on a clean face, where a film that grows is crowded and rough. Energies are electronic, with no zero-point energy unless they say so. The slab is Ta48N48, with its lowest 56 atoms held, in a cell of 1.12 nm² by 27.5 Å, with a dipole correction. Its k-mesh is 2×2 shifted for structures and 3×3 shifted for energies, which are extrapolated from a Gaussian smearing of 0.2 eV. Each energy had a search for lower electronic states. rev-vdW-DF2's also tested for a magnet, and the other methods have spin only where it found one. Wavenumbers are with the slab held still, so by the reduced mass the stretch of a bond to one of its atoms is too low, by up to about half where that atom is much the lighter. Reactants and products are each at their lowest found, and apart, from runs that aren't among those timed here. Atoms count as bonded within 1.22 times the sum of their covalent radii plus 0.1 Å, and hollows of different stacking aren't told apart.", "search": "The learned potential PET-MAD began 18 scans and 40 guesses with the bonds half made, and refined the lowest, which it also tried at 24 other places. Another learned potential climbed from 32 copies of the lowest tops. A second search began from a low pose of Ta(CH3)2(NH2)Cl2* that DFT had relaxed, and DFT also tried pulling that apart. DFT tried 5 of the lowest paths, and a lower one may exist. Moves between sites and conformers are taken to be faster than the step. One calculator jumped between all these structures, which is the likely cause of any warning on its trajectory's energy.", "known_errors": ["Against 15 barriers of small molecules on Ru, Rh, Ir and NiAl, derived from measurements (three are those of functionals that match molecular beams, one of them RPBE), the mean absolute error was 0.41 eV (46% of the mean size) in rev-vdW-DF2, 0.50 (55%) in r²SCAN+rVV10, 0.35 (39%) in optB88-vdW and 0.16 (18%) in RPBE. On average rev-vdW-DF2 put the 7 from the gas 0.56 eV (77%) too low, the 5 splittings on the surface 0.29 eV (31%) too low and the 3 recombinations 0.28 eV (22%) too high. In rev-vdW-DF2, 29 differences between them of over 0.2 eV (0.87 on average) were 58% off, and 86% had the right sign. So rev-vdW-DF2 missed our pass mark (0.2 eV and 25%, with differences under 50% off and 85% right in sign). RPBE met it. Trends between faces are barely tested. No measured case had a halogen, a precursor or a large ligand, or was on Mo or a silicide.", "In all 26 whole reactions that were checked against tabulated enthalpies (of metal halides, carbonyls and RuO₄), all four methods put the way from the gaseous precursor to the film too far uphill, by a mean 1.6 to 1.9 eV a molecule (47% to 57% of the mean size). Their spread doesn't show this error, and how it's shared among the steps is unknown.", "A random 162 steps were searched again on PET-MAD alone, about three times as hard and from another seed. In rev-vdW-DF2 its top was over 0.1 eV lower (about 14% of a typical barrier) in 24, and that much higher in 11. Only 10 of the lower ones were converged saddles that lead to the products, and those were at most 0.5 eV lower.", "As a test of the program alone, VASP made r²SCAN+rVV10 single points on the same structures for 1099 steps of smaller fragments without spin. Its barriers differed from our DFT code's by a mean 0.004 eV (0.6% of their mean size), and by at most 0.03."], "outcome": "The top is a saddle that was converged on DFT's forces, with a negative curvature along its mode. DFT relaxations from its two sides gave the structures before and after it. Those could stop at 0.05 eV/Å, so either may be a shelf and no true minimum.", "top_above_the_reactants_eV": {"rev-vdW-DF2": 0.22, "r²SCAN+rVV10": 0.26, "optB88-vdW": 0.19, "RPBE": 0.2, "range": "0.07 eV, 32% of their mean size (0.07 eV without RPBE)"}, "reaction_energy_eV": {"rev-vdW-DF2": -0.77, "r²SCAN+rVV10": -0.81, "optB88-vdW": -0.83, "RPBE": -1.02, "range": "0.25 eV, 29% of their mean size (0.06 eV without RPBE)", "signs": "agree"}, "rates": {"about": "By transition-state theory, at kT/h over the highest in free energy of the top and the two sides, with no tunnelling, diffusion or count of equivalent paths. Where two fragments meet, a constant is per site, and is to be multiplied by both coverages. The adsorbate's atoms vibrate harmonically on a rigid slab, with imaginary modes and those under 50 cm⁻¹ raised to that, which understates the entropy of what is loosely bound.", "°C": [200, 300, 400], "forward": {"rev-vdW-DF2_zero_point_change_to_the_top_eV": -0.05, "rev-vdW-DF2_prefactor_over_the_top_at_300_°C_per_s": "8.2e+12", "log10_rate_constant_per_s": {"rev-vdW-DF2": [11.0, 11.4, 11.7], "r²SCAN+rVV10": [10.6, 11.1, 11.4], "optB88-vdW": [11.4, 11.7, 11.9], "RPBE": [11.3, 11.6, 11.8], "range": [0.8, 0.6, 0.5], "range_without_RPBE": [0.8, 0.6, 0.5]}}, "backward": {"rev-vdW-DF2_zero_point_change_to_the_top_eV": 0.02, "rev-vdW-DF2_prefactor_over_the_top_at_300_°C_per_s": "1.0e+12", "log10_rate_constant_per_s": {"rev-vdW-DF2": [1.3, 3.1, 4.4], "r²SCAN+rVV10": [0.5, 2.5, 3.9], "optB88-vdW": [1.0, 2.9, 4.2], "RPBE": [-1.2, 1.1, 2.7], "range": [2.5, 2.0, 1.7], "range_without_RPBE": [0.8, 0.6, 0.5]}}}, "in_rev-vdW-DF2": {"apart": {"Ta(CH3)2(NH2)Cl2*": "Ta to 2 N and 3 Ta; C to 1 Ta (×2); H to 1 Ta; Cl to 1 Ta; N to 2 Ta", "Ta(CH3)(NH2)Cl2*": "Ta to 2 N and 4 Ta; C to 1 Ta; H to 1 Ta; Cl to 1 Ta; N to 2 Ta", "CH3*": "C to 1 Ta"}, "along_the_path": {"before": {"eV_against_the_top_on_the_structures_mesh": -0.22, "parting_Ta1–C6_Å": 2.3, "bonded": "Ta to 2 N and 3 Ta; C to 1 Ta (×2); H to 1 Ta; Cl to 1 Ta; N to 2 Ta"}, "top": {"eV_against_the_top_on_the_structures_mesh": 0.0, "parting_Ta1–C6_Å": 3.21, "bonded": "Ta to 2 N and 4 Ta; C to 1 Ta (×2); H to 1 Ta; Cl to 1 Ta; N to 2 Ta"}, "after": {"eV_against_the_top_on_the_structures_mesh": -0.97, "parting_Ta1–C6_Å": 5.26, "bonded": "Ta to 2 N and 4 Ta; C to 1 Ta (×2); H to 1 Ta; Cl to 1 Ta; N to 2 Ta"}}, "at_the_top": {"bonds_to_the_slab_Å": {"Ta1–N(s)": [2.02, 2.13], "Ta1–Ta(s)": [2.93, 2.94, 3.01, 3.58], "C2–Ta(s)": [2.35], "H5–Ta(s)": [2.12], "C6–Ta(s)": [2.31], "Cl11–Ta(s)": [2.66], "N12–Ta(s)": [2.2, 2.33]}, "own_bonds_Å": {"Ta1–C2": 2.29, "Ta1–Cl10": 2.38, "Ta1–Cl11": 2.59, "Ta1–N12": 2.69}, "bader_charge_e": -0.85, "bader_charges_e": {"Ta1": 1.93, "C2": -0.58, "C6": -0.39, "Cl10": -0.62, "Cl11": -0.63, "N12": -1.34}, "work_function_eV": {"clean": 4.28, "with_it": 4.69}, "d_band_centre_of_the_bonded_atoms_when_clean_eV": 0.92, "largest_move_of_a_slab_atom_Å": 0.22, "wavenumbers_cm-1": "95i 71 75 104 126 141 152 156 168 185 210 257 295 313 325 335 395 405 414 426 539 547 578 639 718 760 856 1156 1238 1311 1351 1392 1418 1447 2572 2723 2961 2970 3008 3022 3230 3387", "structure_Å": "Ta1 0.00 0.00 1.13; C2 2.17 -0.20 1.83; H3 2.54 0.67 2.40; H4 1.90 -0.99 2.54; H5 3.06 -0.71 1.34; C6 0.72 -3.11 1.44; H7 0.72 -2.47 2.34; H8 -0.06 -3.87 1.60; H9 1.72 -3.63 1.51; Cl10 -0.86 -0.34 3.32; Cl11 0.49 2.45 1.79; N12 -2.27 1.39 0.77; H13 -1.71 1.89 1.48; H14 -2.94 0.80 1.27; Ta(s) -1.71 0.34 -1.23; Ta(s) 0.26 3.01 -0.80; Ta(s) 0.33 -2.36 -0.71; N(s) 0.35 0.92 -0.76; Ta(s) 2.45 0.21 -0.47; N(s) -1.25 -1.27 0.17; Ta(s) -3.01 3.02 -0.52"}}, "doubts": ["Some of these results are doubtful; see the notes after them."], "notes_on_the_results": {"doubts": ["Ta(CH3)2(NH2)Cl2* is 0.25 eV higher in rev-vdW-DF2 in the lowest pose found with no bond past the usual limit."]}, "run_times": ["a search for a fragment's poses with the learned potential PET-MAD (110 atoms): 963 s on 16 vCPUs (Intel Xeon).", "a search for a step's saddles with the learned potential PET-MAD, 2 runs (110 atoms): 846 to 1,390 s each on 16 vCPUs (Intel Xeon).", "rev-vdW-DF2 search for a saddle and its ends in our DFT code, with the learned potential PET-MAD choosing the steps, 4 runs (110 atoms): 1,236 to 5,124 s each on 16 vCPUs (AMD EPYC, Intel Xeon).", "rev-vdW-DF2 relaxation of a slab in our DFT code (96 atoms): 72 s on 16 vCPUs (AMD EPYC).", "rev-vdW-DF2 single point on a slab in our DFT code, with a search for lower electronic states, 2 runs (96 atoms): 88 to 674 s each on 16 vCPUs (AMD EPYC, Intel Xeon).", "r²SCAN+rVV10 single point on a slab in our DFT code, with a search for lower electronic states, 2 runs (96 to 110 atoms): 280 to 337 s each on 16 vCPUs (AMD EPYC).", "optB88-vdW single point on a slab in our DFT code, with a search for lower electronic states, 2 runs (96 to 110 atoms): 127 to 179 s each on 16 vCPUs (Intel Xeon).", "RPBE single point on a slab in our DFT code, with a search for lower electronic states, 2 runs (96 to 110 atoms): 103 to 158 s each on 16 vCPUs (Intel Xeon).", "searches for saddles and their ends with a learned potential, and not DFT (110 atoms): 34 s on one shared H100.", "a run of our DFT code that needed more memory (110 atoms): 915 s on 16 vCPUs (AMD EPYC).", "rev-vdW-DF2 single point on a slab in our DFT code, with a search for lower electronic states (110 atoms): 387 s on 32 vCPUs (AMD EPYC).", "rev-vdW-DF2 force constants of an adsorbate by finite differences in our DFT code, 3 runs (110 atoms): 1,174 to 3,483 s each on 16 vCPUs (AMD EPYC, Intel Xeon)."]}